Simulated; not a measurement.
{"formula": "Pt3Cu4", "space_group": "Imm2", "property": "optical response and colour of a metal", "method": {"name": "r²SCAN", "program": "dft", "known_error": "In our tests on 21 metals, its reflectance near 633 nm missed the measured one by 4 percentage points in the median, but by 19 to 28 in copper, TiN and AuAl₂, and in an earlier test by 38 in VN."}, "notes": ["The spectrum is that of independent particles, without local fields or spin–orbit coupling. The free electrons' damping isn't calculated, but taken as 0.1 eV. The transitions between bands are smeared by 0.1 eV, and their lifetimes, which would smooth peaks and dips, are left out.", "A reflectance is a flat surface's at normal incidence, and the colour is that of its mirror reflection in daylight. They and ε are means over polarisations. The film is free-standing and has that mean ε, and the sunlight is AM1.5G. The sphere is far smaller than the wavelength, and a value for a range is a mean over photon energy.", "r²SCAN puts the filled d bands of Cu too high, so any transitions from them begin too low, in a true metal by some tenths of an eV.", "The lowest plasmon is taken as the first energy at which ε₁ rises through zero with an ε₂ under 2, or under 5 if that zero is sharp."], "caution": "The crystal's structure or ground state is in some doubt; see the notes after the results.", "values": {"unscreened_plasma_energy_of_free_electrons_eV": 5.26, "least_unscreened_plasma_energy_over_polarisations_eV": 3.64, "polarisation_of_plasmon_and_onset": "along a", "lowest_plasmon_eV": null, "interband_onset_eV": null, "reflectance_percent": {"450 nm": 59, "550 nm": 64, "633 nm": 68, "650 nm": 68}, "permittivity_at_633_nm": {"ε1": -12, "ε2": 19}, "interband_ε2": {"0.5 eV": 99, "0.75 eV": 58, "1 eV": 46, "1.25 eV": 41, "1.5 eV": 28, "2 eV": 19, "3 eV": 11, "5 eV": 5.1}, "plasmonic_quality_−ε1/ε2_at_633_nm": 0.62, "colour_CIELAB": {"L*": 84, "a*": 1, "b*": 5, "C*": 5}, "sunlight_absorbed_by_an_opaque_piece_percent": 30, "daylight_through_a_10_nm_film_percent": 24, "width_of_hyperbolic_range_eV": 0.0, "absorption_of_a_small_sphere_in_water_um2_per_um3": {"400 to 700 nm": 17, "700 to 1350 nm": 3.5}, "mean_interband_ε2_from_800_to_2500_nm": 50}, "structure": {"cell": {"a": 2.704, "b": 3.658, "c": 18.797}, "sites": [["Pt", "2a", 0, 0, 0], ["Pt", "2a", 0, 0, 0.1459], ["Pt", "2a", 0, 0, 0.4171], ["Cu", "2a", 0, 0, 0.2817], ["Cu", "2a", 0, 0, 0.5723], ["Cu", "2a", 0, 0, 0.7157], ["Cu", "2a", 0, 0, 0.8482]], "relaxed_in": "r²SCAN", "starting_structure": "a calculated one from the Alexandria database"}, "ground_state": {"method": "r²SCAN", "program": "dft", "energy_above_hull_meV_per_atom": 66, "magnetic_order": "none"}, "notes_on_the_results": {"notes": ["The free electrons' plasma energy is 5.26 eV (6.5 along a, 5.3 along b and 3.6 along c). The plasmon is given for light polarised along a, where the crystal conducts best. That polarisation's ε₁ first rises through zero at 8.35 eV, but with an ε₂ of 3.3 that is too damped to count as a plasmon. With such a loss a zero counts only if its width is under a fifth of its energy, and this one's width is 6.95 eV. That polarisation has no plasmon up to 24 eV.", "For light polarised along a, the ε₂ of the transitions between bands is already over 1 at 0.3 eV, the lowest energy that is looked at, so no onset is given.", "The absorption of a small sphere of it in water has no strong, clear peak between 0.5 and 5 eV, but rises to 84 μm² per μm³ by 5 eV. The sphere's plasmon needs ε₁ near −3.5 and a small ε₂.", "From 6.67 eV to 8 eV, the highest that is looked at, ε₁ is negative for one polarisation and positive for another, and that is the widest of several such stretches. But to count as hyperbolic it has to be larger in size than ε₂ in both, and no such range is 0.05 eV wide. Within that stretch it comes nearest at 7.76 eV, where ε is −0.46 + 3.6i along a, 0.45 + 3.7i along b and 0.03 + 3.6i along c.", "The remaining notes are on the crystal's structure and ground state.", "Another structure of this formula, one from Alexandria in space group R-3, lies 26 meV per atom below the crystal."]}, "run_times": {"this_property": ["r²SCAN single point with independent-particle optics (7 atoms, 720 k-points, 180-point k-mesh for the optics, 114 bands, k·p interpolation between the k-points): 3.0 min on 4 vCPUs (Intel Xeon)."]}}